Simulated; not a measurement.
{"formula": "MgCoP2O7", "space_group": "C2", "property": "surface energy and band edges", "of": {"face": "(2 0 -1)", "termination": "half a plane of O, with O at 0.72 Å and O at 0.85 Å beneath it as cut"}, "method": {"name": "r²SCAN+U (U = 2.3 eV on Co) on a slab", "program": "dft"}, "notes": ["The cut leaves half of one plane on each side, and a face that ends in a whole plane can have very different values.", "The cut breaks 4.9 Co–O (2.33 Å), 4.9 Mg–O (2.18 Å) and 2.5 P–O (1.58 Å) bonds per nm², for the two new faces together.", "In the slab, the orbitals that have a U started from the crystal's own filling. The free atoms were slightly shaken. The outer ions' other fillings weren't searched, and one may lie lower.", "The slab is bare and stoichiometric. A learned potential (PET-OMat) chose its cut and starting positions, from which r²SCAN+U relaxed it, with its middle held.", "The remaining notes are on the crystal's structure and ground state.", "In our tests on oxides, the gap in r²SCAN with a U missed measured ones by 0.5 eV on average, and was about as often too wide as too narrow.", "r²SCAN+U can choose the wrong magnetic order, or give one to a crystal that really has none."], "caution": "Some of these results are doubtful; see the notes after them.", "values": {"surface_energy_J_per_m2": null, "ionisation_energy_eV": null, "electron_affinity_eV": null}, "structure": {"cell": {"a": 6.492, "b": 8.298, "c": 4.509, "beta": 103.4}, "sites": [["Mg", "2a", 0, 0, 0], ["Co", "2a", 0, 0.6224, 0], ["P", "4c", 0.2183, 0.3165, 0.4072], ["O", "2b", 0, 0.3363, 0.5], ["O", "4c", 0.1212, 0.8126, 0.2872], ["O", "4c", 0.2154, 0.1629, 0.2242], ["O", "4c", 0.2364, 0.4671, 0.2195]], "relaxed_in": "r²SCAN+U (U = 2.3 eV on Co)", "starting_structure": "a calculated one from the Materials Project", "slab": {"atoms": 88, "thickness_A": 11.6, "surface_cell": {"a": 8.3, "b": 9.81, "gamma": 90.0}}}, "ground_state": {"method": "r²SCAN+U", "program": "dft", "energy_above_hull_meV_per_atom": 5, "magnetic_order": "antiferromagnetic"}, "notes_on_the_results": {"notes": ["The slab, or the cell that it's set against, may not have kept the crystal's state of spins and orbitals. So its figures are unreliable, and none is given as a value."], "on_the_method": {"known_error": "None applies, since it gives no value."}}, "run_times": {"this_property": ["The learned potential PET-OMat, first guess at the structure, which DFT may not use (22 atoms): 8 s on 4 vCPUs (Intel Xeon).", "The learned potential PET-OMat, screening and relaxations of candidate slabs, 6 runs: from 8 s (at most 96 atoms) to 6.5 min (at most 96 atoms, 9 faces) on 16 vCPUs, summing to 23 min.", "r²SCAN+U single point, 11 runs (spin-polarised): from 16 s (22 atoms, 72 k-points) to 28 min (198 atoms, 6 k-points, cell with vacuum) on 16 vCPUs, summing to 51 min.", "r²SCAN+U single point (198 atoms, 30 k-points, spin-polarised, cell with vacuum): 99 min on 32 vCPUs (Intel Xeon).", "r²SCAN+U relaxation in a fixed cell, 7 runs (spin-polarised): from 99 s (22 atoms, 72 k-points, 9 steps) to 28 min (132 atoms, 4 k-points, cell with vacuum, 12 steps) on 16 vCPUs (Intel Xeon), summing to 71 min.", "r²SCAN+U single point with band energies (132 atoms, 9 k-points, bands at 17 k-points, spin-polarised, cell with vacuum): 7.4 min on 16 vCPUs (Intel Xeon).", "r²SCAN+U single point with band energies, 2 runs (22 atoms, 30 k-points, bands at 1 k-point, spin-polarised): 28 to 29 s each on 4 vCPUs (Intel Xeon).", "HSE06 single point with band energies (22 atoms, 30 k-points, bands at 2 k-points, spin-polarised): 75 s on 16 vCPUs (AMD EPYC).", "Together these used 93 vCPU-hours.", "These runs were for 4 cuts of its faces together."]}}